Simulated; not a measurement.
{"formula": "LuBiO3", "space_group": "Pnma", "property": "point defect", "of": {"defect": "Lu vacancy"}, "method": {"name": "r²SCAN supercell at one k-point, searched from several starting structures in PBEsol, corrected for its size, and set against HSE06's band edges", "program": "VASP 6.6.1, with our DFT code for the band edges and the permittivity, and pydefect 0.10.1 for the correction"}, "notes": ["Charges from +3 to −3 were calculated, in a supercell of 80 atoms whose images lie 11.4 Å apart. There, at one mean-value k-point, away from Γ, VASP relaxed 41 defect structures with PBEsol, and then, with r²SCAN, the best at each charge that the defect held. A relaxation stops, often at its first step in the second functional, once it is predicted to gain under 4 meV more in the first or 8 meV in the second, and that gain is counted. One that runs out of steps may have up to 50 meV left. The size correction (after Kumagai and Oba) uses a static permittivity of 25 to 45 by axis.", "At a charge of −1 or above, the vacancy's holes can bond the anions around it in many ways. So further starting structures brought those anions together, or moved one towards the empty site. The most promising new structures, if any, were also relaxed in r²SCAN, and count where it finds them clearly lower. A still lower one isn't ruled out.", "Only the nearest neighbours are listed, so longer bonds may be left out. In such a compound of Bi, HSE06's gap may be too wide as well as too narrow, and the levels' depths err with it. The edges' error also passes into the formation energies of charged states, and of those with a shallow or localised carrier.", "The remaining notes are on the crystal's structure and ground state.", "With spin–orbit coupling a gap in r²SCAN is usually too narrow, so it needn't be nearer the real one than the gap without."], "caution": "Some of these results are doubtful; see the notes after them.", "structure": {"cell": {"a": 6.122, "b": 8.282, "c": 5.683}, "sites": [["Lu", "4a", 0, 0, 0], ["Bi", "4c", 0.0333, 0.25, 0.4878], ["O", "4c", 0.4538, 0.25, 0.639], ["O", "8d", 0.1828, 0.5635, 0.669]], "relaxed_in": "r²SCAN", "starting_structure": "a calculated one from the Open Quantum Materials Database"}, "values": {"host_band_gap_eV": 3.96, "stable_charges": null, "transition_levels": [{"charges": "-2/-3", "above_valence_band_eV": null, "below_conduction_band_eV": null}], "formation_energy_with_fermi_level_at_valence_band_top_eV": {"-2": null, "-3": 5.73}, "formation_energy_with_fermi_level_in_mid_gap_eV": -0.21, "growth_for_these_energies": {"favours_the_defect": "most", "chemical_potentials_from_elements_at_0_K_eV": {"Lu": -8.0}, "in_equilibrium_with": ["the phases into which the crystal would decompose, in its place", "O₂ gas at 1000 K and 1 bar", "solid Lu₂O₃ from the Materials Project"]}, "opposite_growth": {"chemical_potentials_from_elements_at_0_K_eV": {"Lu": -6.44}, "in_equilibrium_with": ["the phases into which the crystal would decompose, in its place", "elemental Bi", "solid Bi₂O₃ from the Materials Project", "solid Lu₂O₃ from the Materials Project"], "adds_to_formation_energy_eV": 1.56}}, "ground_state": {"method": "r²SCAN", "program": "our DFT code", "energy_above_hull_meV_per_atom": 36, "magnetic_order": "none"}, "notes_on_the_results": {"notes": ["Aligned by the mean electrostatic potential, HSE06's valence-band top lies 0.46 eV below r²SCAN's, and its conduction-band bottom 0.17 eV above r²SCAN's, whose gap is 3.33 eV with the supercell's settings. These values leave out spin–orbit coupling, which narrows the ground state's gap by 0.46 eV. Unless it is said below, a deep level stays put while those edges move, so its depth changes by that edge's shift.", "The level (−2/−3) isn't settled: at a charge of −2, the search for a trapped hole found only one that has at most a quarter of its orbital on any one atom, and whose depth this method can't give. Such a carrier can still be a small polaron that one atom shares with its neighbours. By r²SCAN or r²SCAN+rVV10, with the self-interaction taken out, most that we examined had over two thirds of their orbital on seven atoms. Whatever that state's energy, the charges −1 and −3 cross 0.87 eV above the valence-band top and 3.09 eV below the conduction-band bottom.", "At a charge of −3, its 6 nearest O (at first 2.24 Å away) move about 0.15 Å outwards. At a charge of −1, its 6 nearest O (at first 2.24 Å away) move by 0.1 to 0.4 Å outwards. At a charge of +1, its 6 nearest O (at first 2.24 Å away) move by 0.1 to 0.3 Å outwards.", "At a charge of +3 it or the atoms near it can rearrange, but the best such structure that was found misses being stable by 0.75 eV where it comes nearest: one O atom nearby moves 2.1 Å, into the empty site, and then has 2 O at 1.44 to 1.47 Å.", "These energies put the crystal 36 meV per atom above its competing phases of other formulas, so it is taken as level with them, which narrows the chemical potentials' range or fixes them.", "These further numbers aren't settled. A state at a charge of −2 isn't counted, since a carrier might trap itself more deeply. If it is counted, then by r²SCAN's own states, at +3, +2, +1, 0, −1, −2 and −3, the metastable (−2/−3) lies 0.31 eV above the valence-band top. A carrier in a wide orbital is counted from its band edge there, and moves with it from r²SCAN to HSE06. The energy of a hole in a wide orbital depends on the cell. At its one k-point, the perfect crystal's highest filled level lies 0.12 eV below the valence-band top. At a charge of −2 the search for a trapped hole found one that is bound by 0.78 eV, but only 22% of it lies on its leading atom. The distortion that traps the hole costs 0.78 eV, so that its light would peak at 2.39 eV.", "Whether a charge more positive than −2 is stable isn't known, since that turns on an energy that this method can't give.", "These numbers aren't settled, and are only for information. The charges that came out stable are +1, −1 and −3. With the Fermi level at the valence-band top, the formation energy came out at 3.33 eV at a charge of +3, 2.60 eV at +2, 2.58 eV at +1, 3.94 eV at 0, 3.99 eV at −1 and 5.53 eV or less at −2. A bound isn't a run's energy, but that of the next charge with a weakly bound carrier added. Counted from the valence-band top, the runs put the level (+1/−1) at 0.70 eV and the level (−1/−3) at 0.87 eV.", "O₂ is taken as no richer than at 1000 K and 1 bar, and all else is at 0 K. With the Fermi level less than 2.05 eV below the conduction-band bottom its energy is below zero, so it would form until it had pushed the Fermi level back.", "Another form of this crystal is 5 meV per atom lower, so this one may be unstable to a distortion that this supercell can't hold.", "The remaining notes are on the crystal's structure and ground state.", "Without spin–orbit coupling, a wide gap in r²SCAN of an oxide of Bi is typically within about 10% of the measured edge of absorption."], "on_the_method": {"known_error": "This sort of defect wasn't checked systematically, but donors' levels deeper than 0.1 eV were 0.4 eV from measured ones on average, and anion vacancies' 0.6 eV; formation energies were 0.5 eV off for Schottky and Frenkel pairs, nearly all in halides, and a like calculation of neutral oxygen vacancies was 0.8 eV off."}}, "run_times": {"this_property": ["Our DFT code, r²SCAN single point (20 atoms, 36 k-points): 10 s on 4 vCPUs (AMD EPYC).", "Our DFT code, HSE06 single point with band energies (20 atoms, 24 k-points, bands at 3 k-points): 95 s on 16 vCPUs (AMD EPYC).", "Our DFT code, r²SCAN single point with band energies (20 atoms, 64 k-points, bands at 4 k-points): 17 s on 4 vCPUs (AMD EPYC).", "Our DFT code, r²SCAN DFPT Γ-point phonons, permittivity and Born charges with their ground state (20 atoms, 36 k-points, further k-points of its own for the field's response): 74 s on 16 vCPUs (AMD EPYC).", "pydefect, finite-size charge corrections, 53 runs: 2 to 4 s each on 4 vCPUs, summing to 2.1 min.", "Its runs, timed or not, include those on the perfect crystal, and any on an element, but not those behind its hull of competing phases."]}}